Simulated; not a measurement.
{"material": "amorphous Ge₄₇As₁₅Te₃₈", "family": "infrared chalcogenide glasses", "design": {"base": "Ge", "second": "As", "second_percent": 15, "third": "Te", "third_percent": 38, "fourth": null, "fourth_percent": 0}, "nominal_atomic_percent": {"As": 15.0, "Ge": 47.0, "Te": 38.0}, "method": "One cell of this glass, which learned potentials quenched from the melt and DFT then relaxed. One cell's values scatter about the glass's. The melts were cooled under a load, which was chosen to bring six trial glasses near their measured densities. So fast a quench leaves more disorder than a real glass has, and the composition may really crystallise or unmix. VASP then calculated the cells in r²SCAN+rVV10 at one k-point, without spin. A cell counts as relaxed if no force is over 0.15 eV/Å. A learned potential proposes how the ions follow a strain or a field, and directions in which it slides are pinned. That can leave one cell's modulus a fifth too high. The moduli are Voigt's averages, an upper bound. Neighbours are counted within 0.4 Å of the sum of their covalent radii but not across four-membered rings, and their means are over the atoms. The mean bond length averages each kind of bond's median. The formation energy is from the elements' crystals and molecules, whose runs had their own cutoff and k-meshes, with no correction. The electrons' responses are plain r²SCAN's. The spectrum is of independent electrons on a finer mesh, with the empty bands raised by HSE06's shift. Tauc's line is fitted where α is 100,000 to 400,000 per cm. The index is at 1550 nm, from that spectrum alone. The index leaves out the defects' absorption, below the Tauc gap or under 0.25 eV in r²SCAN. A nearly gapless cell's index can be a fifth from the others'.", "check_against_measurements": {"summary": "Against measurements on chalcogenide films and glasses, this method's mean error, and its root-mean-square error in a change, were: density 3% low and 4% (32 cases, and 1 with no value); Young's modulus 14% low and 20% (32 cases); index 7% high and 11% (18 cases); dielectric constant κ 4% high and 24% (8 cases, and 2 with no value); Tauc gap 22% low and 29% (27 cases). Over amorphous materials of all sorts, they were 1% high and 2% for 50 bond lengths, and 1% high and 13% for 53 coordination numbers. Between like materials the Tauc gap did no better than predicting no change. There were too few cases to judge dielectric constant κ. No formation energy or thermal conductivity was compared.", "properties": {"density": {"bar": "met", "least_change_taken_as_resolved": "10%"}, "Young's modulus": {"bar": "missed, with an error in a change of 20%, against a bar of 13% and 44% for predicting no change", "least_change_taken_as_resolved": "22%"}, "refractive index": {"bar": "missed, with an error in a change of 11%, against a bar of 3.5% and 22% for predicting no change", "least_change_taken_as_resolved": "13%"}, "mean bond length": {"bar": "missed, with an error in a change of 2.7% among films, against a bar of 2% and 22% for predicting no change", "least_change_taken_as_resolved": "4%"}, "mean coordination number": {"bar": "missed, with an error in a change of 13% (15% among films), against a bar of 10% and 69% for predicting no change", "least_change_taken_as_resolved": "17%"}}, "failed": {"Tauc gap, between like materials": "an error in a change of 29%, against a bar of 9% and 24% for predicting no change"}}, "atoms_in_the_cell": {"As": 14, "Ge": 46, "Te": 37}, "density_g_per_cm3": 5.389, "youngs_modulus_gpa": 34.566, "mean_coordination": 3.072, "mean_bond_length_angstrom": 2.607, "formation_energy_ev_per_atom": 0.073, "bulk_modulus_gpa": 23.573, "shear_modulus_gpa": 13.765, "failures": [], "structure_from_the_learned_potential": {"cubic_cell_side_angstrom": 14.075, "positions_angstrom": {"As": [[11.696, 5.441, 4.288], [5.13, 13.003, 0.941], [6.475, 11.02, 0.253], [4.463, 9.709, 13.718], [3.257, 3.543, 9.289], [2.422, 2.232, 14.025], [12.219, 1.702, 4.334], [6.031, 8.978, 10.741], [6.782, 4.814, 7.626], [6.568, 5.303, 10.558], [1.262, 12.446, 13.939], [2.843, 5.917, 6.212], [9.356, 7.677, 6.022], [11.73, 13.916, 2.738]], "Ge": [[1.08, 10.563, 12.315], [11.638, 4.591, 1.973], [0.08, 8.507, 5.583], [1.285, 0.91, 7.025], [8.282, 11.765, 10.993], [5.082, 3.334, 10.908], [13.066, 6.864, 13.181], [1.735, 9.443, 8.327], [1.469, 4.183, 11.844], [3.213, 11.383, 0.958], [9.461, 13.277, 3.628], [4.089, 7.882, 1.274], [7.916, 8.195, 9.445], [11.741, 2.618, 11.061], [7.842, 5.823, 2.125], [11.433, 11.845, 13.352], [13.641, 3.106, 1.469], [12.245, 13.849, 5.866], [4.741, 6.991, 10.085], [10.831, 6.33, 7.531], [3.108, 1.059, 8.817], [13.294, 6.889, 7.26], [0.544, 8.776, 14.056], [7.241, 0.496, 3.694], [6.909, 10.539, 2.604], [1.722, 7.897, 2.185], [11.702, 8.704, 11.63], [3.157, 1.944, 2.267], [13.639, 11.968, 4.793], [4.475, 5.959, 13.792], [0.643, 1.591, 4.658], [0.205, 11.571, 8.247], [7.284, 1.695, 5.874], [6.36, 1.145, 10.978], [5.666, 2.142, 2.52], [4.414, 4.252, 7.204], [9.239, 5.851, 4.349], [4.359, 3.528, 13.283], [2.562, 0.116, 12.777], [5.74, 10.589, 8.742], [8.659, 1.015, 7.89], [7.333, 7.161, 7.302], [10.618, 1.169, 0.998], [8.267, 4.0, 5.78], [8.659, 1.026, 11.89], [3.437, 7.572, 7.992]], "Te": [[0.826, 5.168, 0.352], [8.715, 13.729, 0.1], [12.632, 1.547, 13.43], [12.873, 11.113, 11.075], [10.141, 6.936, 10.087], [13.032, 0.488, 8.202], [12.866, 10.331, 1.096], [13.037, 5.01, 11.041], [1.768, 13.954, 3.002], [5.366, 8.775, 6.607], [12.427, 7.843, 3.606], [9.447, 3.157, 2.241], [2.879, 10.684, 10.401], [9.763, 13.076, 6.31], [0.086, 7.809, 9.543], [5.809, 4.604, 3.461], [5.606, 12.466, 3.962], [9.46, 10.726, 2.979], [10.265, 13.586, 10.51], [1.134, 0.839, 10.762], [6.917, 6.327, 13.003], [10.374, 3.755, 7.512], [1.854, 3.724, 3.735], [0.63, 4.675, 7.021], [2.822, 6.805, 11.883], [6.523, 2.528, 0.106], [8.545, 10.547, 8.548], [6.116, 8.019, 3.028], [4.964, 13.279, 12.167], [12.434, 10.328, 6.613], [10.812, 6.539, 0.371], [9.56, 9.94, 12.715], [6.443, 13.823, 8.794], [2.51, 10.263, 3.215], [4.636, 1.974, 5.882], [1.865, 12.501, 6.292], [9.414, 3.468, 12.022]]}}, "structure_relaxed_by_dft": {"cubic_cell_side_angstrom": 14.107, "positions_angstrom": {"As": [[11.705, 5.466, 4.371], [5.151, 12.985, 0.744], [6.446, 10.941, 0.196], [4.417, 9.628, 13.711], [3.3, 3.604, 9.284], [2.48, 2.166, 14.03], [12.221, 1.694, 4.39], [6.051, 9.002, 10.752], [6.874, 4.807, 7.631], [6.62, 5.302, 10.664], [1.171, 12.422, 13.929], [2.905, 5.91, 6.231], [9.403, 7.739, 6.039], [11.762, 13.969, 2.743]], "Ge": [[1.008, 10.561, 12.273], [11.755, 4.612, 2.055], [0.08, 8.58, 5.604], [1.34, 0.856, 7.047], [8.22, 11.818, 11.09], [5.094, 3.347, 10.928], [13.152, 6.813, 13.233], [1.773, 9.435, 8.282], [1.47, 4.234, 11.872], [3.183, 11.371, 0.841], [9.471, 13.361, 3.621], [4.043, 7.864, 1.315], [7.937, 8.222, 9.433], [11.768, 2.638, 11.114], [7.921, 5.805, 2.137], [11.415, 11.931, 13.359], [13.717, 3.041, 1.583], [12.298, 13.825, 5.871], [4.771, 6.967, 10.13], [10.914, 6.379, 7.537], [3.16, 1.085, 8.89], [13.39, 6.919, 7.303], [0.517, 8.796, 14.044], [7.238, 0.51, 3.728], [6.85, 10.588, 2.594], [1.668, 7.97, 2.192], [11.744, 8.775, 11.671], [3.184, 1.982, 2.26], [13.596, 11.878, 4.804], [4.402, 5.919, 13.866], [0.652, 1.6, 4.708], [0.198, 11.584, 8.283], [7.387, 1.732, 5.887], [6.343, 1.148, 11.048], [5.697, 2.183, 2.507], [4.494, 4.254, 7.22], [9.264, 5.926, 4.387], [4.377, 3.498, 13.289], [2.529, 0.042, 12.762], [5.664, 10.581, 8.789], [8.781, 1.056, 7.886], [7.35, 7.186, 7.281], [10.646, 1.178, 0.986], [8.349, 4.033, 5.782], [8.664, 1.044, 11.903], [3.476, 7.552, 8.04]], "Te": [[0.813, 5.113, 0.382], [8.703, 13.787, 0.093], [12.695, 1.547, 13.491], [12.813, 11.216, 11.06], [10.189, 7.018, 10.113], [13.116, 0.341, 8.25], [12.838, 10.33, 1.006], [13.058, 5.052, 11.044], [1.838, 14.023, 3.055], [5.37, 8.82, 6.631], [12.456, 7.864, 3.657], [9.549, 3.172, 2.313], [2.825, 10.769, 10.376], [9.796, 13.071, 6.296], [0.126, 7.855, 9.616], [5.85, 4.634, 3.498], [5.609, 12.509, 3.978], [9.418, 10.823, 2.936], [10.23, 13.592, 10.508], [1.136, 0.987, 10.79], [6.837, 6.376, 13.06], [10.425, 3.782, 7.576], [1.864, 3.761, 3.79], [0.674, 4.657, 7.056], [2.796, 6.822, 11.901], [6.602, 2.621, 0.129], [8.474, 10.633, 8.611], [6.086, 8.02, 3.027], [4.952, 13.205, 12.102], [12.393, 10.335, 6.715], [10.869, 6.466, 0.354], [9.564, 9.99, 12.742], [6.517, 13.931, 8.808], [2.428, 10.366, 3.14], [4.744, 1.959, 5.914], [1.856, 12.457, 6.271], [9.429, 3.492, 12.052]]}}, "run_times": ["melt and quench on a learned NEP in LAMMPS, and an anneal on PET-MAD-S 1.6, 6 runs (97 to 103 atoms): 923 to 2,064 s each on 4 vCPUs (AMD EPYC).", "r²SCAN+rVV10 relaxation in VASP, 6 runs (97 to 103 atoms): 335 to 6,723 s each on 16 vCPUs (AMD EPYC).", "r²SCAN response to a field in VASP, with no result, 3 runs: 131 to 384 s each on 16 vCPUs (AMD EPYC).", "r²SCAN+rVV10 elastic constants in VASP, 6 runs (97 to 103 atoms): 959 to 1,791 s each on 16 vCPUs (AMD EPYC, Intel Xeon).", "HSE06 levels in VASP, 4 runs (97 to 103 atoms): 199 to 423 s each on 16 vCPUs (AMD EPYC).", "r²SCAN optical spectrum in VASP, 4 runs (97 to 103 atoms): 378 to 813 s each on 16 vCPUs (AMD EPYC).", "r²SCAN response to a field in VASP (103 atoms): 3,058 s on 16 vCPUs (Intel Xeon).", "r²SCAN+rVV10 force constants in VASP (103 atoms): 1,716 s on 16 vCPUs (AMD EPYC)."]}